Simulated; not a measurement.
{"formula": "PbTiO3", "space_group": "Pm-3m", "property": "Seebeck coefficient against doping and temperature", "of": {"carriers": "holes"}, "method": {"name": "Boltzmann equation at a constant relaxation time, on HSE06's bands with spin–orbit coupling, as our own script fitted them to its levels and r²SCAN's", "program": "The DFT code and BoltzTraP2 26.3.1"}, "notes": ["BoltzTraP2 interpolated the bands from 185 k-points that symmetry leaves distinct, and misses further points near the edges by about 1 meV.", "Each mass is that of one parabolic band with as many holes and the same conductivity or Seebeck coefficient.", "While one sign of carrier conducts, the coefficient depends on how the relaxation time changes with energy, and not on its length. The second set of values has scattering in proportion to the density of states, which in doped crystals missed measurements by more, nearly always falling short, and sometimes had the wrong sign.", "The highest power factor is sought among the dopings of 10¹⁷ to 10²¹ per cm³ that give the coefficient the carriers' own sign, and leave the Fermi level within 0.5 eV of the gap.", "Doping only moves the Fermi level in the static crystal's bands, which is crude at 10²¹ per cm³. Phonon drag and polarons are left out, and whether the crystal can be so doped or so heated isn't calculated.", "The remaining notes are on the crystal's structure and ground state.", "A real form can lie above another if it is made at high pressure or temperature. DFT can also misrank two forms, as r²SCAN puts rutile above anatase, and hcp Co above bcc.", "The gap in r²SCAN is typically 20 to 30% too narrow, by our tests."], "caution": "Some of these results are doubtful; see the notes after them.", "values": {"net_doping_per_cm3": [1e+18, 1e+19, 1e+20, 1e+21], "seebeck_coefficient_microvolt_per_K": {"300 K": [496, 301, 126, 34], "600 K": [588, 391, 202, 67], "900 K": [644, 447, 254, 99]}, "seebeck_coefficient_with_scattering_by_density_of_states_microvolt_per_K": {"300 K": [444, 251, 88, 13], "600 K": [535, 338, 153, 29], "900 K": [586, 389, 198, 46]}, "conductivity_over_relaxation_time_1e18_per_ohm_m_s": {"300 K": [0.064, 0.63, 6.1, 48], "600 K": [0.059, 0.59, 5.7, 47], "900 K": [0.055, 0.55, 5.4, 45]}, "fermi_level_below_the_valence_band_top_eV": {"300 K": [-0.09, -0.02, 0.06, 0.31], "600 K": [-0.23, -0.11, 0.03, 0.3], "900 K": [-0.39, -0.21, -0.02, 0.28]}, "conductivity_mass_in_electron_masses": {"300 K": [0.44, 0.44, 0.46, 0.58], "600 K": [0.48, 0.48, 0.49, 0.6], "900 K": [0.51, 0.51, 0.52, 0.62]}, "seebeck_mass_in_electron_masses": {"300 K": [1.0, 1.0, 1.0, 1.1], "600 K": [1.0, 1.0, 1.1, 1.1], "900 K": [1.1, 1.1, 1.1, 1.2]}, "highest_power_factor_over_relaxation_time_1e10_W_per_m_K2_s": {"300 K": 9.7, "600 K": 26, "900 K": 46}, "doping_at_that_power_factor_per_cm3": {"300 K": 9e+19, "600 K": 2e+20, "900 K": 5e+20}, "seebeck_coefficient_at_that_power_factor_microvolt_per_K": {"300 K": 136, "600 K": 139, "900 K": 137}, "gap_of_these_bands_eV": 2.69}, "structure": {"cell": {"a": 3.935}, "sites": [["Pb", "1a", 0, 0, 0], ["Ti", "1b", 0.5, 0.5, 0.5], ["O", "3c", 0, 0.5, 0.5]], "relaxed_in": "r²SCAN", "starting_structure": "a measured one from the Crystallography Open Database"}, "ground_state": {"method": "r²SCAN", "program": "dft", "energy_above_hull_meV_per_atom": 30, "magnetic_order": "none"}, "notes_on_the_results": {"notes": ["The bands are r²SCAN's, corrected by a fit to HSE06's own levels at 58 k-points. Near the edges the fit misses a point that is left out of it by about 2 meV, on average.", "The bands have a gap of 2.69 eV, against a gap of 1.88 eV in r²SCAN with spin–orbit coupling.", "Within 0.3 eV of their top, the valence bands have maxima at X (3 valleys). Valleys with a barrier of under 15 meV between them count as one.", "The remaining notes are on the crystal's structure and ground state.", "The crystal lies 30 meV per atom above another structure of this formula, a measured one (COD 2107521) in space group P4mm."], "on_the_method": {"known_error": "In our only tests with gaps over 1 eV in r²SCAN, on three oxides and TiCoSb, whose gaps reach 2.2 eV, it fell short of all 14 measured coefficients, typically by a third."}}, "run_times": {"this_property": ["r²SCAN+SOC single point with band energies, 5 runs (5 atoms, 128 k-points): from 7 s (bands at 10 k-points) to 12 s (bands at 93 k-points) on 4 vCPUs (AMD EPYC), summing to 44 s.", "Gaussian-process model of a hybrid's correction to the bands, 3 runs: 1 to 2 s each on 4 vCPUs, summing to 5 s.", "HSE06+SOC single point with band energies, 2 runs (5 atoms, 5×5×5 k-mesh, light settings): 18 s (bands at 20 k-points) and 31 s (bands at 28 k-points) on 16 vCPUs (AMD EPYC).", "BoltzTraP2, band interpolation and Boltzmann transport (5 atoms, 6 bands, 185 irreducible k-points): 7 s on 4 vCPUs (AMD EPYC).", "BoltzTraP2, band interpolation and search for valleys (5 atoms, 6 bands, 185 irreducible k-points): 4 s on 4 vCPUs (AMD EPYC).", "Together these used 17 vCPU-minutes."]}}